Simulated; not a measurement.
{"formula": "Cs2Ba3(P2O7)2", "space_group": "P2_12_12_1", "property": "relaxed structure and ground state", "method": {"name": "HSE06", "program": "VASP 6.6.1", "in_general": "The crystal is relaxed with density functional theory in VASP, a plane-wave PAW code, using HSE06, a hybrid functional with a quarter of exact exchange at short range, with spin. DFT starts from a learned potential's guess (PET-MAD or PET-OMat) where that lies near the starting structure, and from the starting structure too where the guess goes far. A few collinear magnetic orders are tried wherever a moment survives, and the relaxation keeps the starting symmetry unless such an order lowers it. All this is at 0 K, for perfectly ordered crystals, without zero-point energy, spin–orbit coupling, a Hubbard U or long-range dispersion forces. VASP gives the energies, forces and stresses, and our own optimiser moves the atoms and the cell, with the stress corrected for the finite cutoff."}, "structure": {"cell": {"a": 9, "b": 9.757, "c": 18.828}, "sites": [["Cs", "4a", 0.0845, 0.1952, 0.126], ["Cs", "4a", 0.2305, 0.6661, 0.8267], ["Ba", "4a", 0.0651, 0.036, 0.506], ["Ba", "4a", 0.0858, 0.1538, 0.8854], ["Ba", "4a", 0.2525, 0.6699, 0.1629], ["P", "4a", 0.0197, 0.8719, 0.011], ["P", "4a", 0.1063, 0.9587, 0.7154], ["P", "4a", 0.1187, 0.9552, 0.2951], ["P", "4a", 0.2159, 0.5843, 0.4945], ["O", "4a", 0.0001, 0.4873, 0.7235], ["O", "4a", 0.0327, 0.3024, 0.5567], ["O", "4a", 0.0372, 0.4892, 0.2279], ["O", "4a", 0.0488, 0.7682, 0.069], ["O", "4a", 0.0858, 0.818, 0.6837], ["O", "4a", 0.1129, 0.0725, 0.6606], ["O", "4a", 0.1166, 0.7075, 0.5056], ["O", "4a", 0.118, 0.4623, 0.4587], ["O", "4a", 0.1504, 0.9895, 0.3725], ["O", "4a", 0.1433, 0.9747, -0.0008], ["O", "4a", 0.1648, 0.3947, 0.9386], ["O", "4a", 0.172, 0.8105, 0.279], ["O", "4a", 0.2193, 0.4714, 0.0629], ["O", "4a", 0.2266, 0.0561, 0.2494]], "relaxed_in": "HSE06", "starting_structure": "a measured one from the Crystallography Open Database", "before_relaxation": {"space_group": "P2_12_12_1", "cell": {"a": 9.017, "b": 9.606, "c": 18.689}, "sites": [["Cs", "4a", 0.0827, 0.1917, 0.1283], ["Cs", "4a", 0.2325, 0.6683, 0.8304], ["Ba", "4a", 0.0671, 0.0263, 0.5092], ["Ba", "4a", 0.0837, 0.147, 0.8845], ["Ba", "4a", 0.2485, 0.6662, 0.163], ["P", "4a", 0.0193, 0.8733, 0.0101], ["P", "4a", 0.1033, 0.9589, 0.7141], ["P", "4a", 0.1192, 0.9559, 0.2944], ["P", "4a", 0.2122, 0.5924, 0.4945], ["O", "4a", 0.0076, 0.4829, 0.7265], ["O", "4a", 0.0327, 0.3072, 0.5587], ["O", "4a", 0.0329, 0.4915, 0.2318], ["O", "4a", 0.0467, 0.7639, 0.0676], ["O", "4a", 0.0872, 0.817, 0.68], ["O", "4a", 0.1141, 0.0754, 0.6603], ["O", "4a", 0.1149, 0.7193, 0.5041], ["O", "4a", 0.1158, 0.4661, 0.4591], ["O", "4a", 0.1437, 0.9924, 0.3729], ["O", "4a", 0.1456, 0.9754, 0.0007], ["O", "4a", 0.1679, 0.3882, 0.9384], ["O", "4a", 0.1747, 0.8087, 0.2803], ["O", "4a", 0.225, 0.4612, 0.0643], ["O", "4a", 0.2344, 0.0559, 0.2519]]}}, "values": {"volume_Å3_per_atom": 17.97, "density_g_per_cm3": 4.12, "formation_energy_eV_per_atom": -2.749, "magnetic_order": "none"}, "measured": ["The calculation began from the structure of COD 7037898 (Li et al., Dalton Transactions, 2016, doi:10.1039/c5dt05026j)."], "notes_on_the_results": {"notes": ["Relaxed Cs₂Ba₃(P₂O₇)₂: space group P2_12_12_1, 92 atoms in the primitive cell, 17.97 Å³ per atom, 4.12 g/cm³", "Neighbours: Cs1 has 11 O at 2.98 to 3.64 Å and 2 P at 3.46 and 3.58 Å [2 more P at 3.69 to 3.74 Å]. Cs2 has 10 O at 3.10 to 3.63 Å [1 more O at 3.88 Å]. Ba1 has 8 O at 2.63 to 3.24 Å. Ba2 has 7 O at 2.58 to 2.98 Å [3 more O at 3.65 to 3.75 Å]. Ba3 has 7 O at 2.68 to 2.93 Å [distorted BaO₇ pentagonal bipyramid]. P1, P2 and P4 have 4 O at 1.51 to 1.64 Å. P3 has 4 O (1 at 1.51, 2 at 1.52 and 1 at 1.63 Å) and 1 Cs at 3.46 Å. O1, O2, O4, O6, O10, O11 and O13 have 1 P at 1.51 to 1.52 Å, 2 Ba at 2.63 to 2.96 Å and 1 Cs at 3.18 to 3.53 Å. O3 has 1 P at 1.51 Å, 1 Ba at 2.89 Å and 3 Cs (1 at 3.18, 1 at 3.48 and 1 at 3.58 Å). O5 has 1 P at 1.51 Å, 1 Ba at 2.58 Å and 2 Cs at 3.16 and 3.34 Å. O7 has 1 P at 1.51 Å, 2 Ba at 2.79 and 3.24 Å and 2 Cs at 3.07 and 3.64 Å. O8 and O14 have 2 P at 1.63 to 1.64 Å (132 to 134° apart) and 2 Cs at 2.98 to 3.32 Å. O9 has 1 P at 1.52 Å, 2 Ba at 2.67 and 2.77 Å and 2 Cs at 3.57 and 3.63 Å. O12 has 1 P at 1.52 Å, 2 Ba at 2.68 and 2.98 Å and 1 Cs at 3.13 Å. The shortest Ba–P distance is 3.33 Å.", "Formation energy: −2.749 eV per atom, from bcc Cs (space group Im-3m), bcc Ba (space group Im-3m), black P (space group Cmce; measured enthalpies usually start from red P or else from white P, which lies higher) and O₂ molecules.", "Magnetism: no moments.", "r²SCAN had relaxed the crystal to 17.77 Å³ per atom.", "Band gap (HSE06): no result, since the search for the band edges couldn't be completed."]}, "run_times": {"this_calculation": ["The learned potential PET-MAD, first guess at the structure, which DFT may not use (92 atoms): 31 s on 4 vCPUs (AMD EPYC).", "VASP, r²SCAN single point, 4 runs (92 atoms): from 9.5 min (1 k-point) to 92 min (18 k-points) on 16 vCPUs, summing to 3.3 h.", "The learned potential PET-OMat, finite-difference Hessian to precondition DFT's relaxation, 2 runs (92 atoms): 31 to 41 s each on 4 vCPUs.", "VASP, r²SCAN relaxation (92 atoms, 4 k-points, 5 steps): 2.2 h on 16 vCPUs (Intel Xeon).", "VASP, HSE06 relaxation (92 atoms, 1 k-point, 10 steps): 5.3 h on 32 vCPUs (AMD EPYC).", "VASP, r²SCAN single point with band energies (92 atoms, 8 k-points, bands at 32 k-points): 2.6 h on 16 vCPUs (AMD EPYC).", "Together these used 299 vCPU-hours."]}}